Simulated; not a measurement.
{"formula": "Pr2Be2GeO7", "space_group": "P-42_1m", "property": "surface energy and band edges", "of": {"face": "(1 0 0)", "termination": "O, with Pr at 0.10 Å beneath it as cut"}, "method": {"name": "r²SCAN on a slab, with HSE06 for the band edges that are marked so", "program": "our DFT code", "known_error": "In our tests on ten faces, ionisation energies were on average 0.4 eV off in HSE06 and 0.8 in r²SCAN, and up to 1.1 and 1.7 too low (MgO), and seven faces' affinities 0.3 and 0.4 eV off on average, and up to 0.9 and 1.2; the surface energy is untested."}, "notes": ["The band edges are the crystal's own, and leave out the face's states in the gap.", "The cut breaks 16.0 Pr–O (2.41 to 2.67 Å) and 5.3 Be–O (1.73 Å) bonds per nm², for the two new faces together.", "The band edges leave out the 4f levels of Pr, which may really lie in the gap and set the ionisation energy or the affinity.", "The slab is bare and stoichiometric. A learned potential (PET-OMat) chose its cut and starting positions, from which r²SCAN relaxed it, with its middle held. A reconstruction may have been missed.", "The remaining notes are on the crystal's structure and ground state.", "Pr is calculated as trivalent, with its 4f electrons held in the core, so their moment and levels are left out. Its PAW file is pslibrary's, regenerated with an added f projector that was set by agreement with VASP.", "Pr's filled 4f level can really lie above the anions' bands, and narrow the gap greatly.", "The gap in r²SCAN is usually too narrow, unless a real 4f level lies inside it."], "caution": "Some of these results are doubtful; see the notes after them.", "values": {"surface_energy_J_per_m2": 1.3, "ionisation_energy_eV": 5.79, "electron_affinity_eV": 0.76, "ionisation_energy_hse06_eV": 6.52, "electron_affinity_hse06_eV": 0.43, "gap_at_face_eV": 4.48, "filled_surface_states_above_valence_top_eV": 0.15, "empty_surface_states_below_conduction_bottom_eV": 0.41, "tensile_surface_stress_averaged_over_directions_N_per_m": -0.8, "outer_atoms_move_out_from_slab_middle_A": {"O": 0.03}}, "structure": {"cell": {"a": 7.627, "c": 4.925}, "sites": [["Pr", "4e", 0.1597, 0.6597, 0.4956], ["Be", "4e", 0.367, 0.867, 0.0392], ["Ge", "2a", 0, 0, 0], ["O", "2c", 0, 0.5, 0.8324], ["O", "4e", 0.3583, 0.8583, 0.7196], ["O", "8f", 0.0769, 0.1732, 0.7987]], "relaxed_in": "r²SCAN", "starting_structure": "a measured one from the Crystallography Open Database", "slab": {"atoms": 72, "thickness_A": 22.9, "surface_cell": {"a": 4.93, "b": 7.63, "gamma": 90.0}}}, "ground_state": {"method": "r²SCAN", "program": "our DFT code", "energy_above_hull_meV_per_atom": 0, "magnetic_order_without_4f_moments": "none"}, "notes_on_the_results": {"notes": ["The lowest of the face's empty states lies only 1.17 eV under the vacuum level, and so may reach well outside the face."]}, "run_times": {"this_property": ["The learned potential PET-OMat, first guess at the structure, which DFT may not use (24 atoms): 15 s on 4 vCPUs (AMD EPYC).", "The learned potential PET-OMat, screening and relaxations of candidate slabs, 4 runs (at most 128 atoms): from 2.6 min (1 face) to 12 min (12 faces) on 16 vCPUs (AMD EPYC), summing to 21 min.", "Our DFT code, r²SCAN relaxation in a fixed cell, 8 runs (cell with vacuum): from 41 s (72 atoms, 12 k-points, 5 steps) to 2.1 min (144 atoms, 6 k-points, 7 steps) on 16 vCPUs (AMD EPYC), summing to 10 min.", "Our DFT code, r²SCAN single point, 14 runs: from 18 s (96 atoms, 2 k-points, cell with vacuum) to 2.4 min (72 atoms, 66 k-points, cell with vacuum) on 16 vCPUs (AMD EPYC), summing to 11 min.", "Our DFT code, r²SCAN single point, 5 runs: from 16 s (24 atoms, 48 k-points) to 38 s (48 atoms, 6 k-points, cell with vacuum) on 4 vCPUs (AMD EPYC), summing to 1.9 min.", "Our DFT code, r²SCAN single point with band energies, 4 runs (cell with vacuum): from 63 s (72 atoms, 15 k-points, bands at 22 k-points) to 2.9 min (144 atoms, 6 k-points, bands at 14 k-points) on 16 vCPUs (AMD EPYC), summing to 8.6 min.", "Our DFT code, r²SCAN single point with band energies, 2 runs (24 atoms, bands at 1 k-point): 10 s (16 k-points) and 13 s (45 k-points) on 4 vCPUs (AMD EPYC).", "Our DFT code, HSE06 single point with band energies (24 atoms, 16 k-points, bands at 1 k-point): 40 s on 16 vCPUs (AMD EPYC).", "Our DFT code, HSE06 single point, 2 runs (96 atoms, 2 k-points, cell with vacuum): 15 to 29 min each on 32 vCPUs (AMD EPYC).", "Our DFT code, HSE06 single point, 2 runs (cell with vacuum): 11 min (48 atoms, 6 k-points) and 92 min (72 atoms, 4 k-points) on 16 vCPUs (AMD EPYC).", "Together these used 65 vCPU-hours.", "These runs were for 5 cuts of its faces together."]}}